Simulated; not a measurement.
{"formula": "Ni5Pt", "space_group": "P-62m", "property": "orbital make-up of the electronic states", "method": {"name": "r²SCAN, with Löwdin's projections of the states", "program": "our DFT code", "known_error": "In our tests on 61 crystals, our DFT code and VASP agreed within 0.05 eV on a centre and 1 point on a share nine times in ten, but another choice of orbitals often changes a share by 10 to 60% of itself, and typically moves a centre by 0.1 eV, or by 0.3 for an early metal's d and 0.7 for a metal's p."}, "notes": ["Our DFT code projects the states on free atoms' orbitals, made orthogonal by Löwdin's method, and our own script averages over energy, so counts and shares are approximate.", "A shell's centre is the mean energy of the middle 80% of its filled states, over all its element's atoms, and its marks are the means around their 10% and 90% points. Its count includes its share of the bonds, so a formally empty shell has one too.", "Energies are from the Fermi level, and states are counted down to −12 eV. A shell may have gaps between its marks, so its centre is a mean and needn't be a level. Weight in a distant band can pull a mark far out, and the centre too.", "Densities of states are of both spins, and are converged to about 5%, except beside narrow peaks and in dips. Those at the Fermi level are averaged over about 0.1 eV, so beside a steep edge they take in its tail.", "The rest of the states lies in shells that aren't named, such as most elements' outer s, or in no orbital, as between the atoms. Most metals' empty p shells aren't projected on, so their neighbours' counts and shares take in part of that weight.", "These states are calculated without spin–orbit coupling, which would split Pt 5d.", "The remaining notes are on the crystal's structure and ground state.", "r²SCAN can give a metal moments that are too large, or that the real one lacks, and can choose the wrong order."], "caution": "The crystal's structure or ground state is in some doubt; see the notes after the results.", "values": {"filled_shells": {"Ni 3d": {"electrons_per_atom": 8.8, "centre_eV": -2.21, "lower_mark_eV": -4.4, "upper_mark_eV": -0.6}, "Pt 5d": {"electrons_per_atom": 9.0, "centre_eV": -4.26, "lower_mark_eV": -5.9, "upper_mark_eV": -1.1}}, "states_at_the_fermi_level_per_eV_per_atom": 1.38, "mean_states_per_eV_per_atom_in_ranges_from_the_fermi_level": {"−1.5 to 0 eV": 1.78, "−0.3 to 0 eV": 1.44, "0 to 0.3 eV": 1.39, "0 to 1.5 eV": 0.68}, "shares_at_the_fermi_level_percent": {"Ni 3d": 84, "Pt 5d": 10, "the rest": 6}, "states_at_the_fermi_level_per_eV_per_atom_of_its_element": {"Ni 3d": 1.39, "Pt 5d": 0.81}}, "structure": {"cell": {"a": 4.369, "c": 4.164}, "sites": [["Ni", "2c", "1/3", "2/3", 0], ["Ni", "3g", 0.3444, 0, 0.5], ["Pt", "1a", 0, 0, 0]], "relaxed_in": "r²SCAN", "starting_structure": "a calculated one from the Alexandria database"}, "ground_state": {"method": "r²SCAN", "program": "our DFT code", "energy_above_hull_meV_per_atom": 57, "magnetic_order": "ferromagnetic"}, "notes_on_the_results": {"notes": ["Within 1.5 eV of the Fermi level the density of states, per eV and atom and averaged over about 0.1 eV, is highest (2.61) at −1.15 eV. Within 1.5 eV of the Fermi level it is lowest (0.30) at the upper end of that range.", "The remaining notes are on the crystal's structure and ground state.", "Another structure of this formula, one from Alexandria in space group Cmmm, lies 49 meV per atom below the crystal."]}, "run_times": {"this_property": ["Our DFT code, r²SCAN single point with density of states (6 atoms, 9×9×9 k-mesh, 4,624-point k-mesh for the density of states, spin-polarised): 48 s on 16 vCPUs (Intel Xeon)."]}}